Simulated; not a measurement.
{"formula": "La3Pd2Ga9", "space_group": "Immm", "property": "relaxed structure and formation energy", "method": {"name": "r²SCAN", "program": "dft", "known_error": "On alloys and other crystals with few anions or none in our tests, it missed measured formation enthalpies by 0.05 eV per atom and volumes by 1.5% on average. Its competing phases and elements may have used any of our builds. Put on one zero, their energies agreed within 0.13 meV per atom in nine of ten, but about one magnetic run in fifty ended in another state."}, "notes": ["The hull is built from a list of measured and predicted phases of these elements, in the same method. Most of those were relaxed by a learned potential and then loosely by DFT, which in a few left the potential's cell as it was.", "In our tests the cohesive energies of 22 transition metals missed by 0.4 eV per atom on average, and a compound carries its elements' errors in proportion.", "The states at the Fermi level are averaged over about 0.1 eV.", "A label such as La1 counts that element's sites, in the structure's order.", "The formation energy is relative to double hcp La, fcc Pd (ferromagnetic in r²SCAN, unlike the real metal; the moments lower that metal by about 10 meV per Pd atom) and α-Ga.", "Our list of phases has no other structure of this formula, so none was compared."], "structure": {"cell": {"a": 4.386, "b": 9.748, "c": 12.918}, "sites": [["La", "2a", 0, 0, 0], ["La", "4i", 0, 0, 0.3117], ["Pd", "4h", 0, 0.2122, 0.5], ["Ga", "2d", 0.5, 0, 0.5], ["Ga", "8l", 0, 0.2762, 0.1347], ["Ga", "8l", 0, 0.3665, 0.3379]], "relaxed_in": "r²SCAN", "before_relaxation": {"source": "a calculated one from the Alexandria database", "space_group": "Immm", "cell": {"a": 4.433, "b": 9.675, "c": 13.072}, "sites": [["La", "2a", 0, 0, 0], ["La", "4i", 0, 0, 0.3078], ["Pd", "4h", 0, 0.2017, 0.5], ["Ga", "2d", 0.5, 0, 0.5], ["Ga", "8l", 0, 0.278, 0.1367], ["Ga", "8l", 0, 0.3655, 0.3404]]}}, "values": {"formation_energy_eV_per_atom": -0.721, "energy_above_hull_meV_per_atom": 57, "cohesive_energy_eV_per_atom": 3.97, "band_gap_eV": 0.0, "states_at_fermi_level_per_eV_per_atom": 0.28, "unenhanced_sommerfeld_coefficient_mJ_per_K2_per_mol_of_atoms": 0.65, "density_g_per_cm3": 7.56, "volume_Å3_per_atom": 19.73, "magnetic_order": "none", "dimensions_of_bonding": 3, "is_polar": false, "nearest_neighbours_Å": {"Pd–Ga": 2.58, "Ga–Ga": 2.6, "La–Ga": 3.17}, "neighbours": {"La1": "12 Ga (4 at 3.21 and 8 at 3.30 Å), 4 Pd at 3.56 Å and 2 La at 4.03 Å", "La2": "14 Ga at 3.17 to 3.59 Å, 2 Pd at 3.19 Å and 1 La at 4.03 Å", "Pd": "8 Ga (2 at 2.58, 4 at 2.80 and 2 at 3.02 Å) and 4 La (2 at 3.19 and 2 at 3.56 Å)", "Ga1": "4 Ga at 2.79 Å, 4 Pd at 3.02 Å and 4 La at 3.28 Å [cuboctahedron]", "Ga2": "4 Ga (2 at 2.62, 1 at 2.77 and 1 at 2.79 Å), 2 Pd at 2.80 Å and 4 La (2 at 3.17, 1 at 3.21 and 1 at 3.53 Å) [1 more Ga at 3.48 Å]", "Ga3": "1 Pd at 2.58 Å, 4 Ga (1 at 2.60, 2 at 2.62 and 1 at 2.77 Å) and 5 La (2 at 3.20, 2 at 3.30 and 1 at 3.59 Å)"}, "lowest_mixture_of_other_formulas": [{"formula": "LaPdGa3", "space_group": "Cmcm", "share_of_atoms": 0.625, "formation_energy_eV_per_atom": -0.816, "structure_is_by_analogy": true}, {"formula": "La3Ga8", "space_group": "Immm", "share_of_atoms": 0.196, "formation_energy_eV_per_atom": -0.727, "structure_is_from": "Alexandria"}, {"formula": "La2PdGa7", "space_group": "P4mm", "share_of_atoms": 0.179, "formation_energy_eV_per_atom": -0.704, "structure_is_by_analogy": true}], "energy_above_that_mixture_meV_per_atom": 57}, "notes_on_the_results": {"notes": ["DFT reaches this structure both by itself and after a learned potential has taken the relaxation's first steps. No distortion of lower symmetry was looked for, except any that an order of spins or orbitals brings, so the crystal may be unstable against one.", "No lower state came from starting with parallel or opposed spins.", "Its electrons could fill whole bands, but these overlap the next by at least 0.82 eV."]}, "run_times": {"relaxation_and_ground_state": ["The learned potential PET-MAD, first guess at the structure, which DFT may not use (14 atoms): 14 s on 4 vCPUs (AMD EPYC).", "r²SCAN single point, 5 runs (14 atoms): from 14 s (135 k-points, light settings) to 31 s (45 k-points, spin-polarised) on 4 vCPUs (Intel Xeon), summing to 1.8 min.", "r²SCAN single point, 10 runs: from 9 s (14 atoms, 135 k-points, spin-polarised, light settings) to 27 s (28 atoms, 96 k-points, spin-polarised, light settings) on 16 vCPUs, summing to 2.8 min.", "r²SCAN relaxation (14 atoms, 135 k-points, 7 steps): 17 s on 16 vCPUs (AMD EPYC).", "r²SCAN relaxation (14 atoms, 48 k-points, 4 steps): 29 s on 4 vCPUs (Intel Xeon).", "r²SCAN single point with band energies (14 atoms, 160 k-points, bands at 135 k-points): 18 s on 16 vCPUs (AMD EPYC).", "Together these used 63 vCPU-minutes."]}}